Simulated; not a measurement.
{"title": "Al dissolved in Nb₄N₃", "series": ["Al in conducting nitrides, between the sites", "Al in conducting nitrides, on a metal's site", "Al in conducting nitrides, on a non-metal's site", "Guests in Nb₄N₃, between the sites", "Guests in Nb₄N₃, on the N site", "Guests in Nb₄N₃, on the Nb site"], "method": "Plane-wave PAW DFT in our DFT code, in a neutral periodic cell of the ideal crystal, of fixed size, at 0 K, with no zero-point energy or spin–orbit coupling. The learned potential PET-OMat-S 1.0 proposed starting structures, and gives none of the values. r²SCAN relaxed them with quicker settings: a 2×2×2 k-mesh, a smearing of 0.2 eV, coarser grids, larger cores for a host's late metals, and plane waves that fade out around 390 eV. r²SCAN's energies are single points at those structures, on a 6×6×6 mesh (interpolated from a coarser one) with that cutoff at 510 eV and a search for lower electronic and magnetic states, and are extrapolated from a smearing of 0.1 eV to none. PBEsol, RPBE and optB86b-vdW gave single points on the coarse mesh, with spin only where r²SCAN has moments and with those structures stretched to each one's own lattice, and take r²SCAN's correction for the mesh.", "definitions": "A solution energy is that of putting one guest atom in the crystal, and is positive where that costs energy. The guest comes from face-centred cubic Al. A removed host atom goes to a reservoir at either of two limits. Each is where the host meets that pure element (body-centred cubic Nb; N₂ gas) or, if that comes first, where the other element's vacancies cost nothing. Each method has its own limits, which are named as in r²SCAN. These are outer bounds, which ignore antisites, the host's other compounds and any that the guest would form. A relaxation volume is by how much the defect would swell the crystal at a fixed shape (which the bulk modulus also assumes), from the cell's pressure. The strain energy is roughly what that swelling would take off the solution energy, and hasn't been taken off. A route's highest saddle includes the making of any vacancy, and so is its activation energy in equilibrium, along its easiest direction. Routes and sites that aren't listed aren't compared, and may be lower.", "known_errors": "These solution energies haven't been checked against measurements. Interstitials' barriers in compounds haven't been checked against measurements. In compounds, activation energies were on average 51% off the measured ones, and 9 of 10 were too high. That misses our mark for the values. In tests, a final mesh 1.6 times as dense moved 9 solution energies by 0.03 eV on average (0.9% of their size, and 0.06 eV at most). Cells of twice the size moved 15 solution energies by 0.05 eV on average (1.4% of their size, and 0.19 eV at most). VASP in our DFT code's place moved 9 solution energies by 0.01 eV on average (0.3% of their size, and 0.03 eV at most).", "host": {"name": "Nb₄N₃", "structure": "Nb₄N₃ type, which is rock salt with ordered vacancies on a quarter of the nitrogen sites", "space_group": "I4/mmm (139)", "r²SCAN lattice constants, Å": [4.396, 4.396, 8.615], "r²SCAN bulk modulus, GPa": 299, "supercell": "112 sites, at least 12.31 Å from their images", "formation energy, eV per atom": {"r²SCAN": -1.13, "PBEsol": -1.17, "RPBE": -0.84, "optB86b-vdW": -1.16}, "r²SCAN mean Bader charges, e": {"Nb": 1.36, "N": -1.82}, "r²SCAN chemical potentials, in eV from the pure elements'": {"Nb-rich (where N vacancies cost nothing)": {"Nb": -0.1, "N": -2.51}, "N-rich (where Nb vacancies cost nothing)": {"Nb": -1.73, "N": -0.34}}}, "sites": {"on the Nb site": {"solution energy, eV": {"against pure Nb": {"r²SCAN": 0.86, "PBEsol": 0.96, "RPBE": 0.83, "optB86b-vdW": 0.87}, "Nb-rich (where N vacancies cost nothing)": {"r²SCAN": 0.76, "PBEsol": 0.95, "RPBE": 0.76, "optB86b-vdW": 0.85}, "N-rich (where Nb vacancies cost nothing)": {"r²SCAN": -0.87, "PBEsol": -1.09, "RPBE": -0.61, "optB86b-vdW": -1.16}}, "agreement": "r²SCAN, PBEsol, RPBE and optB86b-vdW put its value against pure Nb from 0.83 to 0.96 eV, a spread of 15% of r²SCAN's value.", "in r²SCAN": {"guest's nearest atoms' distances, Å": {"N": [2.05, 2.05, 2.05, 2.06, 2.06]}, "guest's Bader charge, e": 2.27, "guest's Bader volume, Å³": 5.1, "guest's moment, μB": 0.0, "relaxation volume, Å³": -3.5, "those distances in the perfect crystal, Å": {"N": [2.2, 2.2, 2.2, 2.2, 2.23]}, "guest's distance from the site, Å": 0.1, "largest move of a host atom, Å": 0.14, "strain energy of the fixed cell, eV": 0.01, "atoms around the guest (x y z from it, Å)": "N 0.00 0.00 2.05; N 0.00 2.05 -0.02; N 2.05 0.00 -0.02; N 0.00 -2.06 -0.02; N -2.06 0.00 -0.02; Nb 0.00 2.21 2.13; Nb 2.21 0.00 2.14; Nb -2.21 0.00 2.13; Nb 0.00 -2.21 2.14; Nb 0.00 2.21 -2.18; Nb 2.21 0.00 -2.18; Nb 0.00 -2.21 -2.18; Nb -2.21 0.00 -2.18; Nb 2.20 2.20 0.06; Nb 2.20 -2.20 0.06; Nb -2.21 2.20 0.06; Nb -2.20 -2.21 0.06", "each Wyckoff site's energy over the lowest, with the quicker settings, eV": [["4c", 0.58], ["4e", 0.0]]}}, "on the N site": {"solution energy, eV": {"against pure N": {"r²SCAN": 7.46, "PBEsol": 7.58, "RPBE": 6.56, "optB86b-vdW": 7.38}, "Nb-rich (where N vacancies cost nothing)": {"r²SCAN": 4.95, "PBEsol": 4.87, "RPBE": 4.71, "optB86b-vdW": 4.7}, "N-rich (where Nb vacancies cost nothing)": {"r²SCAN": 7.12, "PBEsol": 7.58, "RPBE": 6.54, "optB86b-vdW": 7.38}}, "agreement": "r²SCAN, PBEsol, RPBE and optB86b-vdW put its value against pure N from 6.56 to 7.58 eV, a spread of 14% of r²SCAN's value.", "in r²SCAN": {"guest's nearest atoms' distances, Å": {"Nb": [2.39, 2.39, 2.41, 2.41, 2.41, 2.41]}, "guest's Bader charge, e": 0.17, "guest's Bader volume, Å³": 11.3, "guest's moment, μB": 0.0, "relaxation volume, Å³": 13.4, "those distances in the perfect crystal, Å": {"Nb": [2.2, 2.2, 2.2, 2.2, 2.23, 2.23]}, "guest's distance from the site, Å": 0.0, "largest move of a host atom, Å": 0.22, "strain energy of the fixed cell, eV": 0.12, "atoms around the guest (x y z from it, Å)": "Nb 0.00 0.00 -2.39; Nb 0.00 0.00 2.39; Nb 0.00 -2.41 0.00; Nb 2.41 0.00 0.00; Nb -2.41 0.00 0.00; Nb 0.00 2.41 0.00; N 0.00 2.23 -2.20; N -2.23 0.00 -2.20; N 2.23 0.00 -2.20; N 0.00 -2.23 -2.20; N 0.00 2.23 2.20; N -2.23 0.00 2.20; N 2.23 0.00 2.20; N 0.00 -2.23 2.20", "each Wyckoff site's energy over the lowest, with the quicker settings, eV": [["2a", 0.0], ["4d", 0.9]]}}, "added, as an interstitial": {"solution energy, eV": {"r²SCAN": 5.13, "PBEsol": 4.77, "RPBE": 4.75, "optB86b-vdW": 4.66}, "agreement": "r²SCAN, PBEsol, RPBE and optB86b-vdW put it from 4.66 to 5.13 eV, a spread of 9% of r²SCAN's value.", "in r²SCAN": {"form": "The guest lies off the sites, 2.08 Å from the nearest.", "guest's nearest atoms' distances, Å": {"Nb": [2.36, 2.36, 2.4, 2.4, 2.4, 2.4]}, "guest's Bader charge, e": 0.74, "guest's Bader volume, Å³": 9.0, "guest's moment, μB": 0.0, "relaxation volume, Å³": 14.0, "atoms around the guest (x y z from it, Å)": "Nb 0.00 -0.01 -2.36; Nb 0.00 0.00 2.36; Nb 0.00 -2.40 0.00; Nb 2.40 0.00 0.00; Nb 0.00 2.40 0.00; Nb -2.40 0.00 0.00; N 2.23 0.00 2.17; N 0.00 2.23 2.17; N -2.23 0.00 2.17; N 0.00 -2.23 2.17; N 0.00 2.23 -2.17; N 2.23 0.00 -2.17; N 0.00 -2.23 -2.17; N -2.23 0.00 -2.17; N 2.21 2.21 0.00; N 2.21 -2.21 0.00; N -2.21 2.21 0.00; N -2.22 -2.21 0.00", "strain energy of the fixed cell, eV": 0.14}}}, "compared": {"Nb-rich (where N vacancies cost nothing)": {"lowest of these sites": {"r²SCAN": "Nb site", "PBEsol": "Nb site", "RPBE": "Nb site", "optB86b-vdW": "Nb site"}, "each route's highest saddle over the guest on its lowest site, eV": {"as an interstitial": {"r²SCAN": 7.37, "PBEsol": 7.03, "RPBE": 6.76, "optB86b-vdW": 6.93}, "by Nb vacancies": {"r²SCAN": 4.97, "PBEsol": 5.45, "RPBE": 4.5, "optB86b-vdW": 5.23}}, "lowest of these routes": {"r²SCAN": "by Nb vacancies", "PBEsol": "by Nb vacancies", "RPBE": "by Nb vacancies", "optB86b-vdW": "by Nb vacancies"}}, "N-rich (where Nb vacancies cost nothing)": {"lowest of these sites": {"r²SCAN": "Nb site", "PBEsol": "Nb site", "RPBE": "Nb site", "optB86b-vdW": "Nb site"}, "each route's highest saddle over the guest on its lowest site, or in a pair with a vacancy where that lies lower, eV": {"as an interstitial": {"r²SCAN": 9.19, "PBEsol": 9.07, "RPBE": 8.29, "optB86b-vdW": 9.05}, "by Nb vacancies": {"r²SCAN": 3.53, "PBEsol": 3.42, "RPBE": 3.29, "optB86b-vdW": 3.33}}, "such a pair's depth under the lowest site, with its vacancy paid for and with no clusters, eV": {"on Nb sites": {"r²SCAN": 0.19, "PBEsol": -0.02, "RPBE": 0.16, "optB86b-vdW": 0.11}}, "lowest of these routes": {"r²SCAN": "by Nb vacancies", "PBEsol": "by Nb vacancies", "RPBE": "by Nb vacancies", "optB86b-vdW": "by Nb vacancies"}}}, "run_times": ["r²SCAN relaxation of the perfect supercell, in our DFT code (112 atoms): 61 s on 16 vCPUs (AMD EPYC).", "r²SCAN single points at the full cutoff, on the fine mesh with a search for lower electronic states, and on the coarse mesh, in our DFT code, 6 runs (112 to 113 atoms): 877 to 4,139 s each on 16 vCPUs (AMD EPYC, Intel Xeon).", "single points in PBEsol, RPBE, optB86b-vdW, in our DFT code, 4 runs (112 to 113 atoms): 143 to 505 s each on 8 vCPUs (AMD EPYC, Intel Xeon).", "relaxations of a reference crystal or molecule in each functional, in our DFT code, 8 runs (1 to 7 atoms): 6 to 106 s each on 8 vCPUs (AMD EPYC, Intel Xeon).", "a search for single sites' forms with the learned potential PET-OMat-S 1.0, which only proposes structures, 2 runs (112 atoms): 93 to 97 s each on 4 vCPUs (AMD EPYC).", "r²SCAN relaxations of one site, in our DFT code, 2 runs (112 atoms): 251 to 290 s each on 8 vCPUs (Intel Xeon).", "a search for forms and paths with the learned potential PET-OMat-S 1.0, which only proposes structures, 2 runs (113 atoms): 1,230 to 2,439 s each on 8 vCPUs (AMD EPYC).", "a stretch of the search for the lowest path, which is many r²SCAN relaxations and elastic bands, in our DFT code, 15 runs (113 atoms): 3 to 6,356 s each on 16 vCPUs (AMD EPYC, Intel Xeon).", "a search for forms and paths with the learned potential PET-MAD-S 1.6, which only proposes structures (113 atoms): 2,107 s on 8 vCPUs (Intel Xeon).", "single points in HSE06, in our DFT code (113 atoms): 118 s on one H100."]}